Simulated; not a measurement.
{"series": "Loss of X from GeClX3 as a radical, in the gas", "what_changes": "the ligand X", "about": "These values are gathered from the members' own records, and the series may have further members that aren't given here. A pair of members is compared in the methods that have both. The methods disagree on it if two put it in opposite orders, each by more than any stated margin, and it's otherwise too close to tell if one is within that margin. Signs are counted likewise. A percentage is null where the mean size is within the margin. Agreement between methods doesn't show that they're right.", "quantities": [{"quantity": "the reaction's enthalpy at 298 K, in kJ/mol", "methods_and_checks": ["Single points, in Gaussian bases, on PBE0-D3(BJ) structures, with shared vibrational and spin–orbit terms. CCSD(T) is in a triple-zeta basis, with MP2's correction to quadruple zeta. A member may never have been made. The check that follows covers only the members that are marked as within it. On 36 measured main-group bond enthalpies (nearly all to H, halogens or alkyls, and none of them to Ga or In), ωB97M-V is off by a mean of 10 kJ/mol (3.1%), and passes the marks that were set beforehand."], "members": [{"member": "GeH3Cl (X = H)", "note": "It's within the check.", "ωB97M-V": 343.5, "PBE0-D3(BJ)": 333.5, "r²SCAN-D4": 334.4, "ωB97M(2)": 350.3, "CCSD(T)": 351.9}, {"member": "GeMe3Cl (X = Me)", "note": "It's within the check.", "ωB97M-V": 334.9, "PBE0-D3(BJ)": 326.6, "r²SCAN-D4": 308.8, "ωB97M(2)": 343.2, "CCSD(T)": 339.4}, {"member": "GeF3Cl (X = F)", "note": "It's within the check.", "ωB97M-V": 504.7, "PBE0-D3(BJ)": 493.5, "r²SCAN-D4": 500.9, "ωB97M(2)": 513.8, "CCSD(T)": 520.4}, {"member": "GeCl(NH2)3 (X = NH2, amido)", "ωB97M-V": 361.8, "PBE0-D3(BJ)": 350.4, "r²SCAN-D4": 336.2, "ωB97M(2)": 371.3, "CCSD(T)": 368.6}, {"member": "GeCl(NMe2)3 (X = NMe2, dimethylamido)", "ωB97M-V": 299.3, "PBE0-D3(BJ)": 280.3, "r²SCAN-D4": 257.2, "ωB97M(2)": 310.3, "CCSD(T)": 312.3}, {"member": "GeCl(OH)3 (X = OH, hydroxo)", "ωB97M-V": 420.2, "PBE0-D3(BJ)": 408.5, "r²SCAN-D4": 404.0, "ωB97M(2)": 432.1, "CCSD(T)": 435.2}, {"member": "GeCl(OiPr)3 (X = OiPr, isopropoxo)", "ωB97M-V": 377.1, "PBE0-D3(BJ)": 359.0, "r²SCAN-D4": 348.8, "ωB97M(2)": 391.1, "CCSD(T)": 398.3}], "agreement": {"margin": 4.0, "all methods": {"on_each_member's_sign": {"agree": 7, "disagree": 0}, "on_each_pair's_order": {"agree": 20, "disagree": 0, "too_close_to_tell": 1}}, "PBE0-D3(BJ) against ωB97M-V": {"on_each_member's_sign": {"agree": 7, "disagree": 0}, "on_each_pair's_order": {"agree": 21, "disagree": 0}, "mean_difference": -12.8, "mean_absolute_difference_as_percent_of_the_mean_size": 3.4, "mean_absolute_difference_in_changes_between_members_as_percent_of_their_mean_size": 5.9}, "r²SCAN-D4 against ωB97M-V": {"on_each_member's_sign": {"agree": 7, "disagree": 0}, "on_each_pair's_order": {"agree": 20, "disagree": 0, "too_close_to_tell": 1}, "mean_difference": -21.6, "mean_absolute_difference_as_percent_of_the_mean_size": 5.7, "mean_absolute_difference_in_changes_between_members_as_percent_of_their_mean_size": 19.9}, "ωB97M(2) against ωB97M-V": {"on_each_member's_sign": {"agree": 7, "disagree": 0}, "on_each_pair's_order": {"agree": 21, "disagree": 0}, "mean_difference": 10.1, "mean_absolute_difference_as_percent_of_the_mean_size": 2.7, "mean_absolute_difference_in_changes_between_members_as_percent_of_their_mean_size": 3.7}, "CCSD(T) against ωB97M-V": {"on_each_member's_sign": {"agree": 7, "disagree": 0}, "on_each_pair's_order": {"agree": 21, "disagree": 0}, "mean_difference": 12.1, "mean_absolute_difference_as_percent_of_the_mean_size": 3.2, "mean_absolute_difference_in_changes_between_members_as_percent_of_their_mean_size": 9.1}}}, {"quantity": "the length of the bond that breaks, in Å", "methods_and_checks": ["Relaxed in PBE0-D3(BJ), in the DFT code. On 33 measured gas-phase bond lengths, PBE0-D3(BJ) is off by a mean of 0.009 Å (0.5%), and passes the marks that were set beforehand."], "members": [{"member": "GeH3Cl (X = H)", "PBE0-D3(BJ)": 1.523}, {"member": "GeMe3Cl (X = Me)", "PBE0-D3(BJ)": 1.938}, {"member": "GeF3Cl (X = F)", "PBE0-D3(BJ)": 1.693}, {"member": "GeCl(NH2)3 (X = NH2, amido)", "PBE0-D3(BJ)": 1.811}, {"member": "GeCl(NMe2)3 (X = NMe2, dimethylamido)", "PBE0-D3(BJ)": 1.818}, {"member": "GeCl(OH)3 (X = OH, hydroxo)", "PBE0-D3(BJ)": 1.742}, {"member": "GeCl(OiPr)3 (X = OiPr, isopropoxo)", "PBE0-D3(BJ)": 1.739}]}]}